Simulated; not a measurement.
{"material": "amorphous Si₁₅Ge₁₂Te₃₈Se₃₅", "nominal_atomic_percent": {"Ge": 12.0, "Se": 35.0, "Si": 15.0, "Te": 38.0}, "how_its_cells_were_made": "A learned potential (a NEP) cooled 6 melts of about 100 atoms (starting temperature 1200 K) at 0.7 K/ps, under 0.3 GPa, and another, PET-MAD, annealed them. VASP, in r²SCAN+rVV10 without spin, then relaxed each glass's atoms and volume at 0 K. The melts were cooled under a load, which was chosen to bring six trial glasses near their measured densities. So fast a quench leaves more disorder than a real glass has, and the composition may really crystallise or unmix.", "cell": "Number 6 of 6. One cell's values scatter about the glass's.", "atoms_in_the_cell": {"Ge": 12, "Se": 35, "Si": 15, "Te": 38}, "structure": {"method": "A learned potential's quench, last relaxed in r²SCAN+rVV10 by our DFT code.", "cubic_cell_side_angstrom": 14.924, "positions_angstrom": {"Ge": [[7.25, 7.01, 9.48], [8.22, 5.32, 5.35], [2.27, 2.28, 11.12], [6.85, 4.86, 12.78], [0.55, 0.66, 13.89], [2.74, 5.1, 5.07], [5.53, 13.6, 3.4], [8.35, 12.32, 9.53], [10.23, 11.5, 2.52], [2.97, 11.04, 7.84], [5.26, 3.06, 3.83], [9.7, 7.85, 3.35]], "Se": [[11.7, 1.45, 1.71], [12.84, 11.15, 10.74], [9.22, 5.03, 12.71], [14.69, 2.74, 14.77], [12.48, 14.86, 9.25], [14.77, 8.13, 2.13], [14.86, 2.54, 10.72], [0.61, 5.63, 9.44], [2.01, 7.11, 6.12], [10.43, 5.15, 6.48], [9.43, 12.91, 11.57], [12.54, 12.01, 2.85], [13.94, 8.19, 7.75], [2.75, 1.0, 13.15], [12.83, 4.63, 2.62], [9.46, 9.43, 1.61], [14.69, 1.72, 3.69], [0.54, 6.25, 13.9], [14.2, 9.95, 13.87], [11.87, 14.81, 5.49], [9.64, 11.77, 4.82], [11.92, 8.0, 4.21], [10.49, 9.56, 12.81], [1.44, 4.99, 3.09], [0.16, 14.34, 0.96], [12.87, 7.34, 11.28], [10.88, 3.55, 9.6], [0.41, 0.19, 6.83], [2.52, 3.13, 6.38], [9.61, 7.16, 9.6], [9.63, 10.39, 9.04], [14.24, 14.17, 12.39], [11.86, 2.42, 12.82], [7.23, 4.81, 8.52], [1.19, 9.06, 10.87]], "Si": [[12.7, 9.43, 12.21], [9.53, 5.12, 8.56], [0.23, 6.31, 7.29], [10.57, 11.0, 11.04], [14.53, 3.99, 3.95], [13.98, 1.37, 1.54], [11.8, 12.56, 4.95], [14.19, 7.89, 14.87], [13.27, 14.17, 7.18], [14.46, 0.33, 10.36], [10.92, 1.09, 14.48], [14.66, 7.68, 9.88], [12.86, 6.93, 2.44], [9.99, 3.14, 11.68], [1.21, 14.49, 8.89]], "Te": [[7.43, 0.09, 4.67], [13.22, 11.68, 6.82], [5.36, 13.69, 11.85], [9.13, 13.16, 0.85], [7.56, 2.23, 2.97], [3.41, 13.54, 5.06], [5.7, 2.87, 11.56], [4.82, 14.84, 1.18], [3.57, 8.19, 1.52], [8.48, 1.52, 14.58], [2.9, 7.26, 13.93], [1.14, 12.05, 9.39], [6.03, 7.16, 11.79], [3.4, 8.85, 9.29], [3.42, 4.58, 11.11], [3.41, 0.7, 9.32], [4.98, 12.74, 7.67], [6.25, 5.05, 0.43], [2.54, 10.89, 5.19], [5.82, 12.11, 14.06], [6.19, 8.9, 8.05], [14.15, 4.17, 6.45], [7.49, 1.26, 8.72], [5.88, 11.49, 10.11], [2.37, 10.7, 1.35], [8.79, 14.01, 7.66], [4.86, 1.93, 6.15], [3.1, 11.47, 13.79], [5.93, 9.54, 4.71], [8.38, 8.26, 5.57], [5.07, 5.64, 4.17], [11.38, 13.5, 14.2], [8.32, 1.24, 11.62], [6.35, 11.26, 2.54], [3.38, 2.14, 2.16], [11.89, 6.9, 0.09], [9.11, 5.47, 2.68], [3.6, 4.48, 0.27]]}}, "density": {"method": "The volume that VASP's r²SCAN+rVV10 gave after the learned potential's quench.", "known_error": "It was about 4% under the measured density in 32 chalcogenide glasses and films.", "g_per_cm3": 4.45}, "thermal_conductivity": {"method": "Calculated by the harmonic theory of Allen and Feldman, in r²SCAN+rVV10 without spin, by our plane-wave PAW DFT code. That relaxed the cell's atoms again at its volume, to 0.003 eV/Å, and found its force constants by perturbation theory, at 300 eV and Γ. They were interpolated to 4×4×4 wavevectors. The long-ranged forces of the Born charges are left out in this cell, and the levels there are smeared by 0.05 eV. A mode's diffusivity sums its couplings to the others by the heat flux, and we gave that sum's delta function a Gaussian's standard deviation of 0.38 meV, which is four spacings of the lower half of the modes. The modes have Bose–Einstein statistics, and the structure is frozen at every temperature. Anharmonicity, the long free paths of sound waves, any electrons' heat and a film's interfaces are left out.", "known_error": "It usually reads low, and it failed its check on changes. For about 35 chalcogenide glasses and films at room temperature, it gave a median of about 0.75 of the measured value, and 0.6 to 1.15 for eight in ten. Most bulk selenides read about 0.7, as did Ge₂Sb₂Te₅, the best-measured film, while one laboratory's films and two Te-rich glasses mostly read high. It followed the changes among bulk Ge–Ga–Se glasses, but among like tellurides it did worse than assuming none. Other temperatures are unchecked, and many such glasses soften or crystallise below 600 K.", "cautions": ["Some of these results are doubtful; see the notes after them."], "at_300_k_w_per_m_k": 0.134, "along_x_y_and_z_at_300_k_w_per_m_k": [0.124, 0.131, 0.147], "by_temperature_w_per_m_k": {"100 K": 0.123, "150 K": 0.129, "200 K": 0.131, "250 K": 0.133, "300 K": 0.134, "400 K": 0.135, "500 K": 0.135, "600 K": 0.135}, "notes_on_the_results": {"cautions": ["In this cell, some interpolated modes away from Γ are imaginary, and are left out.", "Its response to a field was very uneven, or off by over 10% by the program's estimate, so it was run again without the field."]}}, "run_times": ["r²SCAN+rVV10 relaxation, perturbation theory with a field and Allen–Feldman sums in our DFT code (100 atoms): 2,012 s on 16 vCPUs (AMD EPYC).", "r²SCAN+rVV10 relaxation, perturbation theory and Allen–Feldman sums in our DFT code (100 atoms): 744 s on 16 vCPUs (AMD EPYC)."]}